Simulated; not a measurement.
{"property": "hyperfine couplings of a paramagnetic defect, as ESR and ENDOR would see them", "host": "wurtzite AlN", "formula": "AlN", "defect": "B on a site of Al next to a vacancy of Al", "symbol": "B_Al–v_Al", "charge": -2, "spin_S": "1/2", "method": "Every coupling is calculated by DFT, and not measured, in the plane-wave PAW program VASP 6.6.1 (a patched build), with the tensors as in Szász, Hornos, Marsman and Gali (Phys. Rev. B 88, 075202). Each is under its method's name: the screened hybrid HSE06; DD-PBE0, an unscreened hybrid with a share of 1/ε∞ = 0.236 of exact exchange (with ε∞ from r²SCAN in our DFT code); the meta-GGA r²SCAN; or the GGA PBEsol. With less exact exchange a trapped carrier tends to spread further. The cell has 160 sites, on r²SCAN's lattice from our DFT code, with the Γ point alone, a cutoff of 400 eV and the PAW files Al_GW, B and N. The starting structure and the spin came from an earlier search over sites, shapes and spins, in r²SCAN and HSE06 in our DFT code. HSE06 relaxed it at that spin, aiming at forces under 0.05 eV/Å. Each method was then made self-consistent at that one structure and spin, from HSE06's orbitals. To show the one k-point's error, which is probably smaller in the hybrids, PBEsol was also run on a 2×2×2 Monkhorst–Pack mesh. The contact term includes VASP's perturbative term for the core's polarisation at B and N, which VASP finds with a GGA's potential in every method. It leaves out the frozen core's polarisation at Al. The calculation is scalar-relativistic, with no spin–orbit coupling, and so has no g shift and no orbital term. It has no vibrations either. Nuclear spins, moments and abundances are from EasySpin's table, after Stone (IAEA INDC(NDS)-0658 and 0650).", "lab_check": "For nuclei other than transition-metal guests' own, the method passed its check against 73 measured couplings of 45 centres: HSE06's median error in a coupling's size was 7%, with 65 within 30%. DD-PBE0's was 7%, r²SCAN's 10% and PBEsol's 19%. HSE06's median error in 16 measured quadrupole couplings' sizes was 8%, and 58 of 71 centres had the point group of their source's model. Signs weren't checked, and many of the measured values were read from abstracts or from others' tables. Another 8 measured centres have no finished calculation.", "known_error": "In tests in HSE06 on a few centres, the largest coupling of the atom with the most spin changed by up to 7% in a cell twice as large (5 centres, in SiC, AlN, Si₃N₄ and HfO₂), by up to 3% with a higher cutoff and finer grids (9 centres), and by under 1% when relaxed further (10). In the first two of those tests, weaker couplings changed by up to 11% and 6%. All of those were at the Γ point. For five more centres in smaller cells of InGaZnO₄, In₂O₃ and ZnO, three of them at a mean-value point, the higher cutoff and finer grids changed none by over 4%. In narrower gaps the spin reaches further, and the errors are larger: for Se⁺ in Si, in PBEsol, 512 sites on a mesh changed the nearest Si's coupling by about 20%, and a weaker one by over a factor of two. Each PAW file was tested on a few small radicals or free ions, against all-electron X2C in PySCF in the same functional, with the coupling's operator by our own code. Each isotope below has VASP's error in a for the worst test with s-like spin, and for the worst with pure p or d spin, whose a comes from polarisation alone, where there was such a test. Those errors are percentages of the all-electron HSE06 value, and a positive one lies on the side away from zero. With p or d spin, much of r²SCAN's and PBEsol's difference from HSE06 in a is this error in the core's treatment, so b and the atoms' spins compare the functionals more fairly. The field gradients weren't tested in that way. Quadrupole couplings of B, Zn, Ga, Ge and In may be somewhat off. Searching 61 defects again, with three times the random moves, found a lower state at 7 of their 183 stable charges (4%).", "definitions": "Couplings are for H = S·A·I, with the state's whole spin S, and include the sign of the isotope's magnetic moment. The isotropic part a is the contact term. The axial part b is half of the dipolar principal value of largest size, so an axial tensor has a + 2b along its axis and a − b across it. At g = 2, 28.0 MHz splits a line by 1 mT. Vzz is the electric field gradient's principal value of largest size, and η is |Vxx − Vyy|/|Vzz|. In the methods other than HSE06, b and Vzz are from the principal values whose axes lie nearest to HSE06's. An atom's spin is the net spin, in electrons, of all the space that is nearer to it than to any other atom, so a vacancy's is shared among its neighbours. The parts by angular momentum are those within its PAW sphere, which misses much of a diffuse orbital and can take in some of a neighbour's. Places are in Å from the defect's middle. They and the axes are in the Cartesian frame of the primitive cell below. A small v is a vacancy.", "notes": ["The quadrupole coupling of Al may be somewhat too small, through its PAW file."], "structure_in_HSE06": {"in_words": "One B lies on a 4-fold site of Al, with 4 N at 1.59 to 1.68 Å. A 4-fold site of Al is empty, 3.18 Å from the B.", "atoms_as_element_x_y_z_spin": ["B 0.80 1.37 0.02 -0.01", "N -0.56 0.84 -0.60 0.83", "N 0.77 1.34 1.67 0.00", "N 2.13 0.55 -0.54 0.00", "N 0.77 2.95 -0.55 0.07", "N 0.88 -2.35 -0.65 0.02", "N -2.52 -2.35 -0.66 0.01", "N -0.80 -1.36 2.23 0.01"]}, "spin_on_all_atoms_by_element": {"HSE06": {"Al": 0.01, "B": -0.01, "N": 1.0}, "DD-PBE0": {"Al": 0.01, "B": -0.01, "N": 1.0}, "r²SCAN": {"Al": 0.01, "B": -0.02, "N": 1.01}, "PBEsol": {"Al": 0.03, "B": -0.01, "N": 0.98}, "PBEsol on the mesh": {"Al": 0.03, "B": -0.01, "N": 0.98}}, "isotopes": {"¹¹B": {"I": "3/2", "γ/2π_MHz/T": 13.663, "Q_barn": 0.04059, "natural_abundance_percent": 80.1, "tests_on_radicals": {"with s-like spin": {"all_electron_a_in_HSE06_MHz": 375, "VASP's_error_percent": {"HSE06": 1, "r²SCAN": 2, "PBEsol": 4}}, "with pure p spin": {"all_electron_a_in_HSE06_MHz": -22.0, "VASP's_error_percent": {"HSE06": 99, "r²SCAN": -81, "PBEsol": 5}}, "VASP's_error_in_b_in_HSE06_percent": 2}}, "¹⁴N": {"I": "1", "γ/2π_MHz/T": 3.078, "Q_barn": 0.02044, "natural_abundance_percent": 99.632, "tests_on_radicals": {"with s-like spin": {"all_electron_a_in_HSE06_MHz": 127, "VASP's_error_percent": {"HSE06": 2, "r²SCAN": 13, "PBEsol": 5}}, "with pure p spin": {"all_electron_a_in_HSE06_MHz": 26.2, "VASP's_error_percent": {"HSE06": 6, "r²SCAN": 67, "PBEsol": 22}}, "VASP's_error_in_b_in_HSE06_percent": 3}}, "²⁷Al": {"I": "5/2", "γ/2π_MHz/T": 11.103, "Q_barn": 0.1466, "natural_abundance_percent": 100.0, "tests_on_radicals": {"with s-like spin": {"all_electron_a_in_HSE06_MHz": 640, "VASP's_error_percent": {"HSE06": -1, "r²SCAN": -5, "PBEsol": 0}}, "with pure p spin": {"all_electron_a_in_HSE06_MHz": -118, "VASP's_error_percent": {"HSE06": 4, "r²SCAN": 11, "PBEsol": -4}}, "VASP's_error_in_b_in_HSE06_percent": 0}}}, "about_the_shells": "No symmetry was imposed on the runs. The approximate point group has those of the crystal's operations that keep the nearby atoms within 0.07 Å (0.2 Å in a flexible network, if its bonds match), and the main spins and their couplings within 15%, in HSE06 or on a mesh if one was run. Spins and tensors are averaged over it, since the supercell and its k-point often have less symmetry than the defect. Where they split like nuclei by more than that, the group found is too low. A shell is the nuclei of one element that lie about as far from the defect's middle and whose principal values match within about 5% of the largest, by symmetry or by chance. Its values are their mean, and its place, neighbours and axis are those of one of them. Only the defect's own atoms, those with the most spin and the most strongly coupled are given, and none that lies nearly as close to the defect's image in the next cell. The values are for one frozen structure, whose spin can be gathered on fewer atoms than ESR finds. A real centre that hops or tunnels between like distortions shows their average, and one on another of the host's sites may differ.", "approximate_point_group": "C1", "shells": [{"nucleus": "¹¹B", "count": 1, "role": "the defect's own", "place_Å": "0.80 1.37 0.02", "from_the_nearest_atom_with_the_most_spin_Å": 1.59, "neighbours": "4 N at 1.59 to 1.68 Å", "spin_on_each_atom": {"HSE06": -0.012, "DD-PBE0": -0.012, "r²SCAN": -0.016, "PBEsol": -0.006, "PBEsol on the mesh": -0.006}, "spin_in_its_sphere_in_HSE06": {"s": -0.005, "p": -0.016}, "isotropic_a_MHz": {"HSE06": -23.4, "DD-PBE0": -23.1, "r²SCAN": -26.4, "PBEsol": -16.4, "PBEsol on the mesh": -16.4}, "core's_part_of_a_in_HSE06_MHz": 2.32, "axial_b_MHz": {"HSE06": 2.78, "DD-PBE0": 2.77, "r²SCAN": 2.51, "PBEsol": 2.09, "PBEsol on the mesh": 2.15}, "principal_values_in_HSE06_MHz": [-26.6, -25.7, -17.8], "axis_of_b_in_HSE06": "0.87 0.28 0.41", "quadrupole_coupling_eQVzz/h_MHz": {"HSE06": 0.39, "DD-PBE0": 0.39, "r²SCAN": 0.42, "PBEsol": 0.43, "PBEsol on the mesh": 0.42}, "η_in_HSE06": 0.82}, {"nucleus": "¹⁴N", "count": 1, "role": "the one with the most spin in HSE06", "place_Å": "-0.56 0.84 -0.60", "neighbours": "1 B at 1.59 Å and 2 Al at 1.94 to 1.95 Å", "spin_on_each_atom": {"HSE06": 0.829, "DD-PBE0": 0.826, "r²SCAN": 0.794, "PBEsol": 0.655, "PBEsol on the mesh": 0.662}, "spin_in_its_sphere_in_HSE06": {"s": 0.022, "p": 0.53}, "isotropic_a_MHz": {"HSE06": 31.2, "DD-PBE0": 30.6, "r²SCAN": 54.2, "PBEsol": 19.3, "PBEsol on the mesh": 19.8}, "core's_part_of_a_in_HSE06_MHz": -38.8, "axial_b_MHz": {"HSE06": 38.7, "DD-PBE0": 38.6, "r²SCAN": 37.7, "PBEsol": 30.4, "PBEsol on the mesh": 30.8}, "principal_values_in_HSE06_MHz": [109, -7.61, -7.28], "axis_of_b_in_HSE06": "-0.03 0.94 -0.34", "quadrupole_coupling_eQVzz/h_MHz": {"HSE06": 4.64, "DD-PBE0": 4.64, "r²SCAN": 4.39, "PBEsol": 3.33, "PBEsol on the mesh": 3.4}, "η_in_HSE06": 0.48}, {"nucleus": "²⁷Al", "count": 1, "place_Å": "-2.33 1.33 0.01", "from_the_nearest_atom_with_the_most_spin_Å": 1.94, "neighbours": "4 N at 1.88 to 1.94 Å", "spin_on_each_atom": {"HSE06": 0.0, "DD-PBE0": 0.0, "r²SCAN": -0.002, "PBEsol": 0.002, "PBEsol on the mesh": 0.002}, "spin_in_its_sphere_in_HSE06": {"s": -0.003, "p": -0.005, "d": 0.003}, "isotropic_a_MHz": {"HSE06": -29.0, "DD-PBE0": -28.8, "r²SCAN": -29.5, "PBEsol": -22.5, "PBEsol on the mesh": -22.7}, "axial_b_MHz": {"HSE06": 0.79, "DD-PBE0": 0.79, "r²SCAN": 0.61, "PBEsol": 0.68, "PBEsol on the mesh": 0.69}, "principal_values_in_HSE06_MHz": [-30.1, -29.6, -27.4], "axis_of_b_in_HSE06": "0.90 0.20 -0.39", "quadrupole_coupling_eQVzz/h_MHz": {"HSE06": 5.4, "DD-PBE0": 5.4, "r²SCAN": 5.08, "PBEsol": 4.97, "PBEsol on the mesh": 4.8}, "η_in_HSE06": 0.4}, {"nucleus": "²⁷Al", "count": 1, "place_Å": "-0.75 0.42 -2.49", "from_the_nearest_atom_with_the_most_spin_Å": 1.95, "neighbours": "4 N at 1.87 to 1.95 Å", "spin_on_each_atom": {"HSE06": 0.002, "DD-PBE0": 0.002, "r²SCAN": 0.0, "PBEsol": 0.004, "PBEsol on the mesh": 0.004}, "spin_in_its_sphere_in_HSE06": {"s": -0.003, "p": -0.005, "d": 0.004}, "isotropic_a_MHz": {"HSE06": -25.8, "DD-PBE0": -25.6, "r²SCAN": -26.2, "PBEsol": -19.7, "PBEsol on the mesh": -20.1}, "axial_b_MHz": {"HSE06": 0.91, "DD-PBE0": 0.91, "r²SCAN": 0.78, "PBEsol": 0.74, "PBEsol on the mesh": 0.73}, "principal_values_in_HSE06_MHz": [-27.0, -26.5, -24.0], "axis_of_b_in_HSE06": "0.05 0.74 0.67", "quadrupole_coupling_eQVzz/h_MHz": {"HSE06": 6.12, "DD-PBE0": 6.12, "r²SCAN": 5.73, "PBEsol": 5.33, "PBEsol on the mesh": 5.27}, "η_in_HSE06": 0.89}, {"nucleus": "¹⁴N", "count": 1, "place_Å": "0.77 2.95 -0.55", "from_the_nearest_atom_with_the_most_spin_Å": 2.5, "neighbours": "1 B at 1.68 Å and 3 Al at 1.92 to 1.94 Å", "spin_on_each_atom": {"HSE06": 0.074, "DD-PBE0": 0.075, "r²SCAN": 0.079, "PBEsol": 0.08, "PBEsol on the mesh": 0.08}, "spin_in_its_sphere_in_HSE06": {"s": 0.007, "p": 0.052}, "isotropic_a_MHz": {"HSE06": 16.8, "DD-PBE0": 16.6, "r²SCAN": 18.2, "PBEsol": 13.7, "PBEsol on the mesh": 14.1}, "core's_part_of_a_in_HSE06_MHz": -3.69, "axial_b_MHz": {"HSE06": 4.03, "DD-PBE0": 4.04, "r²SCAN": 4.27, "PBEsol": 4.14, "PBEsol on the mesh": 4.11}, "principal_values_in_HSE06_MHz": [24.8, 12.8, 12.7], "axis_of_b_in_HSE06": "0.58 0.82 0.05", "quadrupole_coupling_eQVzz/h_MHz": {"HSE06": 1.49, "DD-PBE0": 1.49, "r²SCAN": 1.52, "PBEsol": 1.43, "PBEsol on the mesh": 1.42}, "η_in_HSE06": 0.16}, {"nucleus": "²⁷Al", "count": 1, "place_Å": "2.31 3.97 -0.03", "from_the_nearest_atom_with_the_most_spin_Å": 4.29, "neighbours": "4 N at 1.87 to 1.92 Å", "spin_on_each_atom": {"HSE06": 0.01, "DD-PBE0": 0.01, "r²SCAN": 0.011, "PBEsol": 0.011, "PBEsol on the mesh": 0.012}, "spin_in_its_sphere_in_HSE06": {"s": 0.002, "p": 0.005, "d": 0.001}, "isotropic_a_MHz": {"HSE06": 15.3, "DD-PBE0": 15.7, "r²SCAN": 16.4, "PBEsol": 13.3, "PBEsol on the mesh": 17.7}, "axial_b_MHz": {"HSE06": 2.52, "DD-PBE0": 2.55, "r²SCAN": 2.7, "PBEsol": 2.86, "PBEsol on the mesh": 2.74}, "principal_values_in_HSE06_MHz": [20.4, 12.8, 12.8], "axis_of_b_in_HSE06": "0.82 0.46 0.34", "quadrupole_coupling_eQVzz/h_MHz": {"HSE06": 2.45, "DD-PBE0": 2.45, "r²SCAN": 2.37, "PBEsol": 2.26, "PBEsol on the mesh": 2.34}, "η_in_HSE06": 0.6}, {"nucleus": "²⁷Al", "count": 1, "place_Å": "-3.91 4.01 -0.03", "from_the_nearest_atom_with_the_most_spin_Å": 4.65, "neighbours": "4 N at 1.88 to 1.90 Å", "spin_on_each_atom": {"HSE06": 0.003, "DD-PBE0": 0.003, "r²SCAN": 0.003, "PBEsol": 0.003, "PBEsol on the mesh": 0.003}, "spin_in_its_sphere_in_HSE06": {"p": 0.001}, "isotropic_a_MHz": {"HSE06": 4.13, "DD-PBE0": 4.25, "r²SCAN": 4.72, "PBEsol": 4.76, "PBEsol on the mesh": 3.92}, "axial_b_MHz": {"HSE06": 0.77, "DD-PBE0": 0.78, "r²SCAN": 0.83, "PBEsol": 0.84, "PBEsol on the mesh": 0.83}, "principal_values_in_HSE06_MHz": [5.67, 3.37, 3.35], "axis_of_b_in_HSE06": "0.82 -0.46 -0.35", "quadrupole_coupling_eQVzz/h_MHz": {"HSE06": 2.15, "DD-PBE0": 2.15, "r²SCAN": 2.12, "PBEsol": 2.14, "PBEsol on the mesh": 2.08}, "η_in_HSE06": 0.03}, {"nucleus": "¹⁴N", "count": 1, "place_Å": "-2.36 3.11 -0.61", "from_the_nearest_atom_with_the_most_spin_Å": 2.91, "neighbours": "4 Al at 1.88 to 1.90 Å", "spin_on_each_atom": {"HSE06": 0.022, "DD-PBE0": 0.022, "r²SCAN": 0.024, "PBEsol": 0.026, "PBEsol on the mesh": 0.026}, "spin_in_its_sphere_in_HSE06": {"s": 0.001, "p": 0.016}, "isotropic_a_MHz": {"HSE06": 2.64, "DD-PBE0": 2.6, "r²SCAN": 3.11, "PBEsol": 2.0, "PBEsol on the mesh": 2.15}, "core's_part_of_a_in_HSE06_MHz": -1.2, "axial_b_MHz": {"HSE06": 1.4, "DD-PBE0": 1.4, "r²SCAN": 1.51, "PBEsol": 1.5, "PBEsol on the mesh": 1.45}, "principal_values_in_HSE06_MHz": [5.43, 1.25, 1.24], "axis_of_b_in_HSE06": "-0.56 0.83 0.01", "quadrupole_coupling_eQVzz/h_MHz": {"HSE06": -0.07, "DD-PBE0": -0.07, "r²SCAN": -0.07, "PBEsol": -0.05, "PBEsol on the mesh": -0.06}}], "agreement_between_methods": {"about": "Each is against HSE06. The overlap is 1 − Σ|s − s′|/Σ(|s| + |s′|) over all atoms, and is 1 where their spins are the same. The counts and the mean are over the shells above that have a principal value of 5 MHz or more in HSE06, and the mean is of the changes' sizes, in the principal value whose axis lies nearest to that of HSE06's largest. DD-PBE0 has nearly HSE06's share of exact exchange in this host, so their agreement is little test.", "DD-PBE0": {"overlap_of_the_atoms'_spins": 1.0, "shells_with_the_same_sign_of_a": "8 of 8", "same_strongest_shell": true, "mean_change_in_the_largest_principal_value_percent": 1}, "r²SCAN": {"overlap_of_the_atoms'_spins": 0.96, "shells_with_the_same_sign_of_a": "8 of 8", "same_strongest_shell": true, "mean_change_in_the_largest_principal_value_percent": 9}, "PBEsol": {"overlap_of_the_atoms'_spins": 0.83, "shells_with_the_same_sign_of_a": "8 of 8", "same_strongest_shell": true, "mean_change_in_the_largest_principal_value_percent": 17}}, "host_crystal": {"space_group": "P6_3mc", "primitive_cell_Å": ["3.1071 0.0000 0.0000", "-1.5536 2.6908 0.0000", "0.0000 0.0000 4.9789"], "supercell_matrix": [[-4, 0, 0], [1, -2, 2], [2, 5, 0]], "nearest_image_Å": 12.4}, "run_times": ["a rough start in PBEsol or PBEsol+U, an HSE06 relaxation, and the couplings in HSE06 and then in the three other methods, and in PBEsol on a mesh, in VASP (159 atoms): 2,484 s on 16 vCPUs (AMD EPYC)."]}